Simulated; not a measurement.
{"material": "amorphous Dy₀.₉Ta₀.₁O₀.₉₇N₀.₄₂ on GaN", "family": "amorphous insulators on GaN and silicon carbide", "design": {"channel": "GaN", "host": "Dy", "guest": "Ta", "share": 0.1, "nitrogen": 0.3}, "what": "one periodic stack of amorphous Dy₀.₉Ta₀.₁O₀.₉₇N₀.₄₂ and GaN(0001), with two interfaces", "formula": "Dy41Ga120Ta4H18N141O49", "method": "Quenched from the melt with the learned potential PET-MAD, and partly relaxed in r²SCAN (our DFT code) with the channel's inner planes held. The barriers use this stack's line-up, HSE06 edges for the channel, and dielectric-dependent PBE0 edges for the vibrating glass. The channel is two mirrored halves, whose backs are capped with hydrogen and face each other across a gap.", "check_against_measurements": {"summary": "Barriers for holes were compared with 18 photoemission values from three groups, mostly of simple oxides on GaN. A change of insulator within one group's values was 0.63 eV off, against 1.03 eV for predicting no change, but among the metal oxides alone it was hardly better than predicting no change. Barriers for electrons failed the same check (1.6 eV off, no better than no change), and oxynitrides, the interface's own dipole and the other properties are unchecked.", "properties": {"barrier for holes": {"bar": "missed, with an error in a change of 0.63 eV, where 0.5 was allowed and predicting no change gives 1.03", "least_change_taken_as_resolved": "0.65 eV"}}, "failed": {"barrier for electrons": "an error in a change of 1.63 eV, against a bar of 0.50 and 1.60 for predicting no change"}}, "known_limit": "Against 12 measured cases on GaN and SiC, ten of this method's conduction edges were within about 0.8 eV, as often high as low. MgO's was about 3 eV too low, and that of an oxide of Al and Ti 1.5 eV too high. So a change in the barrier for electrons between insulators was no better than predicting none. Where our DFT code holds a lanthanide's 4f shell in the core, it uses pslibrary's PAW files with an added f projector. That projector was set by agreement with VASP, so a repeat in VASP isn't wholly independent.", "caveats": ["The learned potential treated Dy as Y. DFT has Dy with its 4f shell in the core, so the edges leave out any 4f levels.", "By our own rule, a cell is partly crystallised if its cations' strongest Bragg peak is over half a perfect crystal's. Glassy ones have 0.15 to 0.4 of it, and some lie between.", "The hybrid's gaps of these glasses can miss those of real films by about 2 eV either way. Silica's is 9.9 eV against a measured 8.9 (Afanas'ev and Stesmans, 2000), and MgO's barriers on GaN are 2.3 eV for holes and 0.1 for electrons, against a measured 1.2 and 2.8 (Supardan and colleagues, 2019)."], "quench_ps": 13.8, "partly_crystallised": false, "strongest_bragg_peak_of_the_cations": 0.432, "barriers_ev": {"electrons": 1.549, "holes": -0.801}, "r2scan_gap_at_one_k_point_ev": 1.135, "largest_force_left_ev_angstrom": 0.56, "structure_from_learned_potential": {"lattice_angstrom": [[9.567, 5.524, 0.0], [-9.567, 5.524, 0.0], [0.0, 0.0, 48.121]], "sites_fractional": [["Ga", 0.003, 0.5057, 0.5758], ["Ga", 0.1629, 0.8412, 0.5837], ["Ga", 0.0002, 0.0032, 0.5744], ["Ga", 0.1582, 0.3313, 0.5849], ["Ga", 0.3403, 0.6672, 0.5847], ["Ga", 0.3429, 0.1806, 0.5837], ["Ga", 0.5045, 0.5088, 0.5872], ["Ga", 0.6752, 0.8511, 0.5876], ["Ga", 0.4873, 0.9937, 0.5826], ["Ga", 0.6851, 0.3286, 0.5821], ["Ga", 0.825, 0.6624, 0.5833], ["Ga", 0.8287, 0.1791, 0.5831], ["N", 0.1722, 0.675, 0.5713], ["N", 0.3274, 0.0058, 0.5695], ["N", 0.1705, 0.1715, 0.5697], ["N", 0.3313, 0.4939, 0.5714], ["N", 0.5024, 0.8346, 0.5704], ["N", 0.5173, 0.3448, 0.572], ["N", 0.6654, 0.6768, 0.5716], ["N", 0.8377, 0.0146, 0.5694], ["N", 0.6564, 0.1555, 0.5676], ["N", 0.8358, 0.5028, 0.5678], ["N", 0.992, 0.8303, 0.569], ["N", 0.9993, 0.3372, 0.568], ["Ga", 0.1701, 0.6696, 0.5289], ["Ga", 0.3333, 0.0014, 0.5291], ["Ga", 0.1697, 0.1696, 0.5284], ["Ga", 0.3338, 0.4992, 0.5303], ["Ga", 0.5012, 0.8337, 0.5299], ["Ga", 0.5031, 0.3362, 0.5301], ["Ga", 0.6653, 0.6682, 0.5305], ["Ga", 0.8304, 0.0007, 0.5284], ["Ga", 0.6649, 0.1648, 0.528], ["Ga", 0.8319, 0.5001, 0.5275], ["Ga", 0.9989, 0.8307, 0.5281], ["Ga", 0.0001, 0.3319, 0.5278], ["N", 0.0, 0.5, 0.5158], ["N", 0.1667, 0.8333, 0.5158], ["N", 0.0, 0.0, 0.5158], ["N", 0.1667, 0.3333, 0.5158], ["N", 0.3333, 0.6667, 0.5158], ["N", 0.3333, 0.1667, 0.5158], ["N", 0.5, 0.5, 0.5158], ["N", 0.6667, 0.8333, 0.5158], ["N", 0.5, 0.0, 0.5158], ["N", 0.6667, 0.3333, 0.5158], ["N", 0.8333, 0.6667, 0.5158], ["N", 0.8333, 0.1667, 0.5158], ["Ga", 0.0, 0.5, 0.4751], ["Ga", 0.1667, 0.8333, 0.4751], ["Ga", 0.0, 0.0, 0.4751], ["Ga", 0.1667, 0.3333, 0.4751], ["Ga", 0.3333, 0.6667, 0.4751], ["Ga", 0.3333, 0.1667, 0.4751], ["Ga", 0.5, 0.5, 0.4751], ["Ga", 0.6667, 0.8333, 0.4751], ["Ga", 0.5, 0.0, 0.4751], ["Ga", 0.6667, 0.3333, 0.4751], ["Ga", 0.8333, 0.6667, 0.4751], ["Ga", 0.8333, 0.1667, 0.4751], ["N", 0.1667, 0.6667, 0.4618], ["N", 0.3333, 1.0, 0.4618], ["N", 0.1667, 0.1667, 0.4618], ["N", 0.3333, 0.5, 0.4618], ["N", 0.5, 0.8333, 0.4618], ["N", 0.5, 0.3333, 0.4618], ["N", 0.6667, 0.6667, 0.4618], ["N", 0.8333, 1.0, 0.4618], ["N", 0.6667, 0.1667, 0.4618], ["N", 0.8333, 0.5, 0.4618], ["N", 0.0, 0.8333, 0.4618], ["N", 1.0, 0.3333, 0.4618], ["Ga", 0.1667, 0.6667, 0.4211], ["Ga", 0.3333, 1.0, 0.4211], ["Ga", 0.1667, 0.1667, 0.4211], ["Ga", 0.3333, 0.5, 0.4211], ["Ga", 0.5, 0.8333, 0.4211], ["Ga", 0.5, 0.3333, 0.4211], ["Ga", 0.6667, 0.6667, 0.4211], ["Ga", 0.8333, 1.0, 0.4211], ["Ga", 0.6667, 0.1667, 0.4211], ["Ga", 0.8333, 0.5, 0.4211], ["Ga", 0.0, 0.8333, 0.4211], ["Ga", 1.0, 0.3333, 0.4211], ["N", 0.0, 0.5, 0.4078], ["N", 0.1667, 0.8333, 0.4078], ["N", 0.0, 0.0, 0.4078], ["N", 0.1667, 0.3333, 0.4078], ["N", 0.3333, 0.6667, 0.4078], ["N", 0.3333, 0.1667, 0.4078], ["N", 0.5, 0.5, 0.4078], ["N", 0.6667, 0.8333, 0.4078], ["N", 0.5, 0.0, 0.4078], ["N", 0.6667, 0.3333, 0.4078], ["N", 0.8333, 0.6667, 0.4078], ["N", 0.8333, 0.1667, 0.4078], ["Ga", 0.0, 0.5, 0.3672], ["Ga", 0.1667, 0.8333, 0.3672], ["Ga", 0.0, 0.0, 0.3672], ["Ga", 0.1667, 0.3333, 0.3672], ["Ga", 0.3333, 0.6667, 0.3672], ["Ga", 0.3333, 0.1667, 0.3672], ["Ga", 0.5, 0.5, 0.3672], ["Ga", 0.6667, 0.8333, 0.3672], ["Ga", 0.5, 0.0, 0.3672], ["Ga", 0.6667, 0.3333, 0.3672], ["Ga", 0.8333, 0.6667, 0.3672], ["Ga", 0.8333, 0.1667, 0.3672], ["N", 0.1667, 0.6667, 0.3539], ["N", 0.3333, 1.0, 0.3539], ["N", 0.1667, 0.1667, 0.3539], ["N", 0.3333, 0.5, 0.3539], ["N", 0.5, 0.8333, 0.3539], ["N", 0.5, 0.3333, 0.3539], ["N", 0.6667, 0.6667, 0.3539], ["N", 0.8333, 1.0, 0.3539], ["N", 0.6667, 0.1667, 0.3539], ["N", 0.8333, 0.5, 0.3539], ["N", 0.0, 0.8333, 0.3539], ["N", 1.0, 0.3333, 0.3539], ["H", 0.3333, 1.0, 0.3327], ["H", 0.1667, 0.1667, 0.3327], ["H", 0.3333, 0.5, 0.3327], ["H", 0.5, 0.8333, 0.3327], ["H", 0.6667, 0.6667, 0.3327], ["H", 0.6667, 0.1667, 0.3327], ["H", 0.8333, 0.5, 0.3327], ["H", 0.0, 0.8333, 0.3327], ["H", 1.0, 0.3333, 0.3327], ["Ga", 0.0003, 0.5006, 0.0066], ["Ga", 0.1606, 0.828, 0.9996], ["Ga", 0.0062, 0.0055, 0.9986], ["Ga", 0.1632, 0.3366, 0.9981], ["Ga", 0.3437, 0.6687, 0.9972], ["Ga", 0.3326, 0.1678, 0.0018], ["Ga", 0.4917, 0.4943, 0.9982], ["Ga", 0.6638, 0.8333, 0.008], ["Ga", 0.4955, 0.0017, 0.0018], ["Ga", 0.6683, 0.336, 0.0], ["Ga", 0.8288, 0.6691, 0.9976], ["Ga", 0.829, 0.1624, 0.9986], ["N", 0.1721, 0.6655, 0.0129], ["N", 0.3263, 0.9954, 0.0138], ["N", 0.1658, 0.1722, 0.0133], ["N", 0.3305, 0.4989, 0.013], ["N", 0.4993, 0.8379, 0.015], ["N", 0.5022, 0.3354, 0.0136], ["N", 0.6607, 0.6626, 0.0128], ["N", 0.8357, 0.9998, 0.0133], ["N", 0.6655, 0.1671, 0.0137], ["N", 0.8347, 0.5067, 0.0131], ["N", 0.9955, 0.8332, 0.0124], ["N", 0.9933, 0.3292, 0.0133], ["Ga", 0.1695, 0.6683, 0.0542], ["Ga", 0.3322, 0.9994, 0.0543], ["Ga", 0.1666, 0.1678, 0.0538], ["Ga", 0.333, 0.4997, 0.0533], ["Ga", 0.4979, 0.8336, 0.0554], ["Ga", 0.5003, 0.3339, 0.0539], ["Ga", 0.6657, 0.6636, 0.0544], ["Ga", 0.836, 0.0021, 0.0546], ["Ga", 0.6669, 0.1669, 0.054], ["Ga", 0.8321, 0.5009, 0.0544], ["Ga", 0.9993, 0.8334, 0.0533], ["Ga", 0.9998, 0.3313, 0.0544], ["N", 0.0, 0.5, 0.0673], ["N", 0.1667, 0.8333, 0.0673], ["N", 0.0, 0.0, 0.0673], ["N", 0.1667, 0.3333, 0.0673], ["N", 0.3333, 0.6667, 0.0673], ["N", 0.3333, 0.1667, 0.0673], ["N", 0.5, 0.5, 0.0673], ["N", 0.6667, 0.8333, 0.0673], ["N", 0.5, 0.0, 0.0673], ["N", 0.6667, 0.3333, 0.0673], ["N", 0.8333, 0.6667, 0.0673], ["N", 0.8333, 0.1667, 0.0673], ["Ga", 0.0, 0.5, 0.1079], ["Ga", 0.1667, 0.8333, 0.1079], ["Ga", 0.0, 0.0, 0.1079], ["Ga", 0.1667, 0.3333, 0.1079], ["Ga", 0.3333, 0.6667, 0.1079], ["Ga", 0.3333, 0.1667, 0.1079], ["Ga", 0.5, 0.5, 0.1079], ["Ga", 0.6667, 0.8333, 0.1079], ["Ga", 0.5, 0.0, 0.1079], ["Ga", 0.6667, 0.3333, 0.1079], ["Ga", 0.8333, 0.6667, 0.1079], ["Ga", 0.8333, 0.1667, 0.1079], ["N", 0.1667, 0.6667, 0.1212], ["N", 0.3333, 1.0, 0.1212], ["N", 0.1667, 0.1667, 0.1212], ["N", 0.3333, 0.5, 0.1212], ["N", 0.5, 0.8333, 0.1212], ["N", 0.5, 0.3333, 0.1212], ["N", 0.6667, 0.6667, 0.1212], ["N", 0.8333, 1.0, 0.1212], ["N", 0.6667, 0.1667, 0.1212], ["N", 0.8333, 0.5, 0.1212], ["N", 0.0, 0.8333, 0.1212], ["N", 1.0, 0.3333, 0.1212], ["Ga", 0.1667, 0.6667, 0.1619], ["Ga", 0.3333, 1.0, 0.1619], ["Ga", 0.1667, 0.1667, 0.1619], ["Ga", 0.3333, 0.5, 0.1619], ["Ga", 0.5, 0.8333, 0.1619], ["Ga", 0.5, 0.3333, 0.1619], ["Ga", 0.6667, 0.6667, 0.1619], ["Ga", 0.8333, 1.0, 0.1619], ["Ga", 0.6667, 0.1667, 0.1619], ["Ga", 0.8333, 0.5, 0.1619], ["Ga", 0.0, 0.8333, 0.1619], ["Ga", 1.0, 0.3333, 0.1619], ["N", 0.0, 0.5, 0.1752], ["N", 0.1667, 0.8333, 0.1752], ["N", 0.0, 0.0, 0.1752], ["N", 0.1667, 0.3333, 0.1752], ["N", 0.3333, 0.6667, 0.1752], ["N", 0.3333, 0.1667, 0.1752], ["N", 0.5, 0.5, 0.1752], ["N", 0.6667, 0.8333, 0.1752], ["N", 0.5, 0.0, 0.1752], ["N", 0.6667, 0.3333, 0.1752], ["N", 0.8333, 0.6667, 0.1752], ["N", 0.8333, 0.1667, 0.1752], ["Ga", 0.0, 0.5, 0.2159], ["Ga", 0.1667, 0.8333, 0.2159], ["Ga", 0.0, 0.0, 0.2159], ["Ga", 0.1667, 0.3333, 0.2159], ["Ga", 0.3333, 0.6667, 0.2159], ["Ga", 0.3333, 0.1667, 0.2159], ["Ga", 0.5, 0.5, 0.2159], ["Ga", 0.6667, 0.8333, 0.2159], ["Ga", 0.5, 0.0, 0.2159], ["Ga", 0.6667, 0.3333, 0.2159], ["Ga", 0.8333, 0.6667, 0.2159], ["Ga", 0.8333, 0.1667, 0.2159], ["N", 0.1667, 0.6667, 0.2292], ["N", 0.3333, 1.0, 0.2292], ["N", 0.1667, 0.1667, 0.2292], ["N", 0.3333, 0.5, 0.2292], ["N", 0.5, 0.8333, 0.2292], ["N", 0.5, 0.3333, 0.2292], ["N", 0.6667, 0.6667, 0.2292], ["N", 0.8333, 1.0, 0.2292], ["N", 0.6667, 0.1667, 0.2292], ["N", 0.8333, 0.5, 0.2292], ["N", 0.0, 0.8333, 0.2292], ["N", 1.0, 0.3333, 0.2292], ["H", 0.3333, 1.0, 0.2504], ["H", 0.1667, 0.1667, 0.2504], ["H", 0.3333, 0.5, 0.2504], ["H", 0.5, 0.8333, 0.2504], ["H", 0.6667, 0.6667, 0.2504], ["H", 0.6667, 0.1667, 0.2504], ["H", 0.8333, 0.5, 0.2504], ["H", 0.0, 0.8333, 0.2504], ["H", 1.0, 0.3333, 0.2504], ["N", 0.6944, 0.3404, 0.9612], ["Dy", 0.5319, 0.2599, 0.7049], ["Dy", 0.9594, 0.0412, 0.6459], ["N", 0.014, 0.5227, 0.8655], ["O", 0.4078, 0.1709, 0.8533], ["Dy", 0.2977, 0.8309, 0.8157], ["O", 0.6436, 0.4613, 0.7325], ["N", 0.3696, 0.82, 0.7411], ["O", 0.8783, 0.8271, 0.6677], ["O", 0.0599, 0.3689, 0.8269], ["Dy", 0.8602, 0.9104, 0.7591], ["O", 0.4994, 0.258, 0.78], ["Dy", 0.8101, 0.3983, 0.7462], ["O", 0.228, 0.9563, 0.7847], ["O", 0.8001, 0.6711, 0.9593], ["O", 0.3418, 0.119, 0.728], ["N", 0.8246, 0.9143, 0.9115], ["O", 0.8047, 0.6056, 0.6195], ["Dy", 0.1228, 0.7453, 0.879], ["N", 0.16, 0.1247, 0.6696], ["N", 0.8826, 0.1879, 0.6663], ["O", 0.8315, 0.5253, 0.7818], ["O", 0.9679, 0.5865, 0.7238], ["O", 0.7563, 0.3896, 0.833], ["N", 0.9696, 0.8272, 0.7359], ["Dy", 0.5969, 0.4991, 0.7819], ["O", 0.5429, 0.6361, 0.9076], ["Dy", 0.5688, 0.8703, 0.7145], ["O", 0.1341, 0.7918, 0.9623], ["Dy", 0.6423, 0.0596, 0.6452], ["Dy", 0.7515, 0.726, 0.8823], ["Dy", 0.0878, 0.5128, 0.7014], ["Dy", 0.1352, 0.9871, 0.7064], ["O", 0.9349, 0.7228, 0.8978], ["N", 0.7903, 0.2868, 0.6152], ["O", 0.1404, 0.3562, 0.9608], ["O", 0.7757, 0.5238, 0.6736], ["N", 0.2406, 0.9595, 0.9113], ["Dy", 0.7492, 0.0383, 0.8829], ["O", 0.359, 0.6569, 0.6217], ["O", 0.6678, 0.4857, 0.8876], ["O", 0.6357, 0.184, 0.7324], ["Dy", 0.4235, 0.7075, 0.8733], ["N", 0.9505, 0.2452, 0.8882], ["Dy", 0.2911, 0.3548, 0.6514], ["Dy", 0.2896, 0.4288, 0.816], ["O", 0.7724, 0.0059, 0.7325], ["O", 0.4796, 0.4778, 0.96], ["O", 0.3348, 0.1618, 0.9646], ["Ta", 0.6647, 0.1678, 0.9469], ["Dy", 0.6433, 0.8748, 0.8123], ["O", 0.5244, 0.9992, 0.8003], ["O", 0.5164, 0.5189, 0.6266], ["Dy", 0.3164, 0.4982, 0.9335], ["Dy", 0.9879, 0.8377, 0.9363], ["Dy", 0.7854, 0.3672, 0.8757], ["O", 0.5341, 0.9041, 0.9077], ["O", 0.0264, 0.0224, 0.9605], ["Dy", 0.0933, 0.9848, 0.8164], ["Ta", 0.0864, 0.3964, 0.8657], ["O", 0.6814, 0.187, 0.9084], ["O", 0.3566, 0.2224, 0.6212], ["Dy", 0.3052, 0.0346, 0.646], ["O", 0.6455, 0.1271, 0.8561], ["N", 0.0876, 0.2885, 0.6221], ["N", 0.2293, 0.2608, 0.9136], ["N", 0.0452, 0.5278, 0.6548], ["O", 0.8875, 0.9388, 0.8047], ["O", 0.3443, 0.8491, 0.8608], ["O", 0.5406, 0.1808, 0.6638], ["O", 0.6302, 0.747, 0.7761], ["Dy", 0.6249, 0.4064, 0.6433], ["O", 0.2543, 0.6528, 0.907], ["Dy", 0.2756, 0.2158, 0.7644], ["Ta", 0.301, 0.1479, 0.9268], ["N", 0.806, 0.1301, 0.9595], ["Dy", 0.44, 0.3698, 0.871], ["Dy", 0.9727, 0.5317, 0.817], ["O", 0.4704, 0.3899, 0.679], ["Dy", 0.9491, 0.166, 0.7122], ["N", 0.6183, 0.7056, 0.7035], ["Dy", 0.6387, 0.4748, 0.9353], ["Dy", 0.6251, 0.8188, 0.937], ["Dy", 0.3733, 0.6632, 0.7707], ["Dy", 0.799, 0.6599, 0.7091], ["O", 0.4957, 0.0119, 0.9623], ["N", 0.729, 0.918, 0.6247], ["O", 0.5283, 0.8669, 0.6702], ["Dy", 0.4558, 0.0447, 0.7587], ["O", 0.2023, 0.204, 0.8067], ["Ta", 0.9582, 0.3402, 0.6395], ["N", 0.4067, 0.701, 0.9605], ["O", 0.0785, 0.1172, 0.7387], ["O", 0.4979, 0.4483, 0.8255], ["Dy", 0.4577, 0.0533, 0.8836], ["Dy", 0.6348, 0.7322, 0.6542], ["Dy", 0.0031, 0.1704, 0.9317], ["O", 0.4532, 0.9857, 0.6203], ["O", 0.4209, 0.707, 0.8176], ["Dy", 0.5626, 0.211, 0.8212], ["O", 0.0871, 0.7927, 0.8353], ["N", 0.2921, 0.4669, 0.8645], ["Dy", 0.1118, 0.7489, 0.7552], ["N", 0.1668, 0.6419, 0.7886], ["O", 0.1924, 0.8478, 0.6761], ["N", 0.3735, 0.4546, 0.7646], ["O", 0.9714, 0.347, 0.7297], ["O", 0.4806, 0.2495, 0.911], ["Dy", 0.9732, 0.6972, 0.6503], ["Dy", 0.4397, 0.5058, 0.7134], ["Dy", 0.3012, 0.7105, 0.6578], ["O", 0.6617, 0.836, 0.8566], ["O", 0.1349, 0.8585, 0.6206], ["N", 0.2886, 0.5277, 0.6845], ["Dy", 0.3173, 0.8194, 0.9384]]}, "structure_after_r2scan": {"lattice_angstrom": [[9.567, 5.524, 0.0], [-9.567, 5.524, 0.0], [0.0, 0.0, 48.121]], "sites_fractional": [["Ga", 0.9874, 0.49, 0.582], ["Ga", 0.1645, 0.8358, 0.5835], ["Ga", 0.999, 0.0023, 0.575], ["Ga", 0.1615, 0.3343, 0.5852], ["Ga", 0.3377, 0.6649, 0.5848], ["Ga", 0.3376, 0.1742, 0.5845], ["Ga", 0.5054, 0.5071, 0.5876], ["Ga", 0.6763, 0.8483, 0.5888], ["Ga", 0.4933, 0.9947, 0.5826], ["Ga", 0.6847, 0.3342, 0.5809], ["Ga", 0.8282, 0.6663, 0.584], ["Ga", 0.837, 0.1834, 0.5824], ["N", 0.1639, 0.6642, 0.5722], ["N", 0.3305, 0.0035, 0.5698], ["N", 0.1694, 0.1707, 0.57], ["N", 0.3346, 0.4947, 0.5712], ["N", 0.5032, 0.8333, 0.5707], ["N", 0.5118, 0.3395, 0.5723], ["N", 0.6659, 0.6752, 0.5717], ["N", 0.8361, 0.0124, 0.5695], ["N", 0.6619, 0.1601, 0.5686], ["N", 0.835, 0.5072, 0.5676], ["N", 0.9959, 0.8325, 0.5693], ["N", 0.0044, 0.3375, 0.5673], ["Ga", 0.1666, 0.6655, 0.5303], ["Ga", 0.3332, 0.0008, 0.5295], ["Ga", 0.1693, 0.1698, 0.5288], ["Ga", 0.334, 0.4992, 0.5305], ["Ga", 0.5009, 0.8328, 0.5303], ["Ga", 0.5022, 0.3355, 0.5304], ["Ga", 0.6655, 0.668, 0.5309], ["Ga", 0.8303, 0.0007, 0.5287], ["Ga", 0.6653, 0.1649, 0.5285], ["Ga", 0.834, 0.5014, 0.528], ["Ga", 0.9992, 0.8307, 0.5285], ["Ga", 0.0011, 0.3338, 0.5281], ["N", 0.0, 0.5, 0.5158], ["N", 0.1667, 0.8333, 0.5158], ["N", 0.0, 0.0, 0.5158], ["N", 0.1667, 0.3333, 0.5158], ["N", 0.3333, 0.6667, 0.5158], ["N", 0.3333, 0.1667, 0.5158], ["N", 0.5, 0.5, 0.5158], ["N", 0.6667, 0.8333, 0.5158], ["N", 0.5, 0.0, 0.5158], ["N", 0.6667, 0.3333, 0.5158], ["N", 0.8333, 0.6667, 0.5158], ["N", 0.8333, 0.1667, 0.5158], ["Ga", 0.0, 0.5, 0.4751], ["Ga", 0.1667, 0.8333, 0.4751], ["Ga", 0.0, 0.0, 0.4751], ["Ga", 0.1667, 0.3333, 0.4751], ["Ga", 0.3333, 0.6667, 0.4751], ["Ga", 0.3333, 0.1667, 0.4751], ["Ga", 0.5, 0.5, 0.4751], ["Ga", 0.6667, 0.8333, 0.4751], ["Ga", 0.5, 0.0, 0.4751], ["Ga", 0.6667, 0.3333, 0.4751], ["Ga", 0.8333, 0.6667, 0.4751], ["Ga", 0.8333, 0.1667, 0.4751], ["N", 0.1667, 0.6667, 0.4618], ["N", 0.3333, 1.0, 0.4618], ["N", 0.1667, 0.1667, 0.4618], ["N", 0.3333, 0.5, 0.4618], ["N", 0.5, 0.8333, 0.4618], ["N", 0.5, 0.3333, 0.4618], ["N", 0.6667, 0.6667, 0.4618], ["N", 0.8333, 1.0, 0.4618], ["N", 0.6667, 0.1667, 0.4618], ["N", 0.8333, 0.5, 0.4618], ["N", 0.0, 0.8333, 0.4618], ["N", 1.0, 0.3333, 0.4618], ["Ga", 0.1667, 0.6667, 0.4211], ["Ga", 0.3333, 1.0, 0.4211], ["Ga", 0.1667, 0.1667, 0.4211], ["Ga", 0.3333, 0.5, 0.4211], ["Ga", 0.5, 0.8333, 0.4211], ["Ga", 0.5, 0.3333, 0.4211], ["Ga", 0.6667, 0.6667, 0.4211], ["Ga", 0.8333, 1.0, 0.4211], ["Ga", 0.6667, 0.1667, 0.4211], ["Ga", 0.8333, 0.5, 0.4211], ["Ga", 0.0, 0.8333, 0.4211], ["Ga", 1.0, 0.3333, 0.4211], ["N", 0.0, 0.5, 0.4078], ["N", 0.1667, 0.8333, 0.4078], ["N", 0.0, 0.0, 0.4078], ["N", 0.1667, 0.3333, 0.4078], ["N", 0.3333, 0.6667, 0.4078], ["N", 0.3333, 0.1667, 0.4078], ["N", 0.5, 0.5, 0.4078], ["N", 0.6667, 0.8333, 0.4078], ["N", 0.5, 0.0, 0.4078], ["N", 0.6667, 0.3333, 0.4078], ["N", 0.8333, 0.6667, 0.4078], ["N", 0.8333, 0.1667, 0.4078], ["Ga", 0.0, 0.5, 0.3672], ["Ga", 0.1667, 0.8333, 0.3672], ["Ga", 0.0, 0.0, 0.3672], ["Ga", 0.1667, 0.3333, 0.3672], ["Ga", 0.3333, 0.6667, 0.3672], ["Ga", 0.3333, 0.1667, 0.3672], ["Ga", 0.5, 0.5, 0.3672], ["Ga", 0.6667, 0.8333, 0.3672], ["Ga", 0.5, 0.0, 0.3672], ["Ga", 0.6667, 0.3333, 0.3672], ["Ga", 0.8333, 0.6667, 0.3672], ["Ga", 0.8333, 0.1667, 0.3672], ["N", 0.1667, 0.6667, 0.3539], ["N", 0.3333, 1.0, 0.3539], ["N", 0.1667, 0.1667, 0.3539], ["N", 0.3333, 0.5, 0.3539], ["N", 0.5, 0.8333, 0.3539], ["N", 0.5, 0.3333, 0.3539], ["N", 0.6667, 0.6667, 0.3539], ["N", 0.8333, 1.0, 0.3539], ["N", 0.6667, 0.1667, 0.3539], ["N", 0.8333, 0.5, 0.3539], ["N", 0.0, 0.8333, 0.3539], ["N", 1.0, 0.3333, 0.3539], ["H", 0.3333, 1.0, 0.3327], ["H", 0.1667, 0.1667, 0.3327], ["H", 0.3333, 0.5, 0.3327], ["H", 0.5, 0.8333, 0.3327], ["H", 0.6667, 0.6667, 0.3327], ["H", 0.6667, 0.1667, 0.3327], ["H", 0.8333, 0.5, 0.3327], ["H", 0.0, 0.8333, 0.3327], ["H", 1.0, 0.3333, 0.3327], ["Ga", 0.0022, 0.4991, 0.0056], ["Ga", 0.1651, 0.826, 0.9994], ["Ga", 0.0057, 0.0011, 0.9986], ["Ga", 0.1665, 0.3352, 0.9977], ["Ga", 0.3495, 0.6684, 0.9976], ["Ga", 0.3336, 0.1652, 0.0014], ["Ga", 0.496, 0.4923, 0.9982], ["Ga", 0.6563, 0.8269, 0.0048], ["Ga", 0.4989, 0.0022, 0.0007], ["Ga", 0.6715, 0.3326, 0.9983], ["Ga", 0.8315, 0.6687, 0.9983], ["Ga", 0.8299, 0.1582, 0.9969], ["N", 0.1743, 0.6624, 0.013], ["N", 0.3296, 0.9944, 0.0137], ["N", 0.1669, 0.1697, 0.013], ["N", 0.3337, 0.4964, 0.0129], ["N", 0.4993, 0.8392, 0.0156], ["N", 0.505, 0.3318, 0.0132], ["N", 0.6624, 0.6615, 0.013], ["N", 0.8328, 0.994, 0.0123], ["N", 0.669, 0.166, 0.0131], ["N", 0.8358, 0.504, 0.0127], ["N", 0.9997, 0.8312, 0.0126], ["N", 0.9952, 0.3271, 0.0123], ["Ga", 0.1697, 0.6677, 0.0539], ["Ga", 0.3329, 0.9991, 0.0539], ["Ga", 0.1667, 0.1677, 0.0534], ["Ga", 0.3333, 0.4994, 0.0532], ["Ga", 0.4988, 0.8343, 0.0552], ["Ga", 0.501, 0.3335, 0.0535], ["Ga", 0.6658, 0.6646, 0.054], ["Ga", 0.8344, 0.0004, 0.0536], ["Ga", 0.6671, 0.1667, 0.0534], ["Ga", 0.832, 0.5004, 0.054], ["Ga", 0.9999, 0.8333, 0.0532], ["Ga", 0.9995, 0.3307, 0.0537], ["N", 0.0, 0.5, 0.0673], ["N", 0.1667, 0.8333, 0.0673], ["N", 0.0, 0.0, 0.0673], ["N", 0.1667, 0.3333, 0.0673], ["N", 0.3333, 0.6667, 0.0673], ["N", 0.3333, 0.1667, 0.0673], ["N", 0.5, 0.5, 0.0673], ["N", 0.6667, 0.8333, 0.0673], ["N", 0.5, 0.0, 0.0673], ["N", 0.6667, 0.3333, 0.0673], ["N", 0.8333, 0.6667, 0.0673], ["N", 0.8333, 0.1667, 0.0673], ["Ga", 0.0, 0.5, 0.1079], ["Ga", 0.1667, 0.8333, 0.1079], ["Ga", 0.0, 0.0, 0.1079], ["Ga", 0.1667, 0.3333, 0.1079], ["Ga", 0.3333, 0.6667, 0.1079], ["Ga", 0.3333, 0.1667, 0.1079], ["Ga", 0.5, 0.5, 0.1079], ["Ga", 0.6667, 0.8333, 0.1079], ["Ga", 0.5, 0.0, 0.1079], ["Ga", 0.6667, 0.3333, 0.1079], ["Ga", 0.8333, 0.6667, 0.1079], ["Ga", 0.8333, 0.1667, 0.1079], ["N", 0.1667, 0.6667, 0.1212], ["N", 0.3333, 1.0, 0.1212], ["N", 0.1667, 0.1667, 0.1212], ["N", 0.3333, 0.5, 0.1212], ["N", 0.5, 0.8333, 0.1212], ["N", 0.5, 0.3333, 0.1212], ["N", 0.6667, 0.6667, 0.1212], ["N", 0.8333, 1.0, 0.1212], ["N", 0.6667, 0.1667, 0.1212], ["N", 0.8333, 0.5, 0.1212], ["N", 0.0, 0.8333, 0.1212], ["N", 1.0, 0.3333, 0.1212], ["Ga", 0.1667, 0.6667, 0.1619], ["Ga", 0.3333, 1.0, 0.1619], ["Ga", 0.1667, 0.1667, 0.1619], ["Ga", 0.3333, 0.5, 0.1619], ["Ga", 0.5, 0.8333, 0.1619], ["Ga", 0.5, 0.3333, 0.1619], ["Ga", 0.6667, 0.6667, 0.1619], ["Ga", 0.8333, 1.0, 0.1619], ["Ga", 0.6667, 0.1667, 0.1619], ["Ga", 0.8333, 0.5, 0.1619], ["Ga", 0.0, 0.8333, 0.1619], ["Ga", 1.0, 0.3333, 0.1619], ["N", 0.0, 0.5, 0.1752], ["N", 0.1667, 0.8333, 0.1752], ["N", 0.0, 0.0, 0.1752], ["N", 0.1667, 0.3333, 0.1752], ["N", 0.3333, 0.6667, 0.1752], ["N", 0.3333, 0.1667, 0.1752], ["N", 0.5, 0.5, 0.1752], ["N", 0.6667, 0.8333, 0.1752], ["N", 0.5, 0.0, 0.1752], ["N", 0.6667, 0.3333, 0.1752], ["N", 0.8333, 0.6667, 0.1752], ["N", 0.8333, 0.1667, 0.1752], ["Ga", 0.0, 0.5, 0.2159], ["Ga", 0.1667, 0.8333, 0.2159], ["Ga", 0.0, 0.0, 0.2159], ["Ga", 0.1667, 0.3333, 0.2159], ["Ga", 0.3333, 0.6667, 0.2159], ["Ga", 0.3333, 0.1667, 0.2159], ["Ga", 0.5, 0.5, 0.2159], ["Ga", 0.6667, 0.8333, 0.2159], ["Ga", 0.5, 0.0, 0.2159], ["Ga", 0.6667, 0.3333, 0.2159], ["Ga", 0.8333, 0.6667, 0.2159], ["Ga", 0.8333, 0.1667, 0.2159], ["N", 0.1667, 0.6667, 0.2292], ["N", 0.3333, 1.0, 0.2292], ["N", 0.1667, 0.1667, 0.2292], ["N", 0.3333, 0.5, 0.2292], ["N", 0.5, 0.8333, 0.2292], ["N", 0.5, 0.3333, 0.2292], ["N", 0.6667, 0.6667, 0.2292], ["N", 0.8333, 1.0, 0.2292], ["N", 0.6667, 0.1667, 0.2292], ["N", 0.8333, 0.5, 0.2292], ["N", 0.0, 0.8333, 0.2292], ["N", 1.0, 0.3333, 0.2292], ["H", 0.3333, 1.0, 0.2504], ["H", 0.1667, 0.1667, 0.2504], ["H", 0.3333, 0.5, 0.2504], ["H", 0.5, 0.8333, 0.2504], ["H", 0.6667, 0.6667, 0.2504], ["H", 0.6667, 0.1667, 0.2504], ["H", 0.8333, 0.5, 0.2504], ["H", 0.0, 0.8333, 0.2504], ["H", 1.0, 0.3333, 0.2504], ["N", 0.7032, 0.3342, 0.9594], ["Dy", 0.5281, 0.2384, 0.7057], ["Dy", 0.9798, 0.0584, 0.6454], ["N", 0.0512, 0.5275, 0.8633], ["O", 0.441, 0.161, 0.8518], ["Dy", 0.2939, 0.83, 0.8182], ["O", 0.6503, 0.4369, 0.7328], ["N", 0.3285, 0.7808, 0.7392], ["O", 0.9143, 0.8497, 0.6686], ["O", 0.0801, 0.3497, 0.8282], ["Dy", 0.8726, 0.9359, 0.7572], ["O", 0.4929, 0.2312, 0.7803], ["Dy", 0.8165, 0.3674, 0.744], ["O", 0.2224, 0.9437, 0.785], ["O", 0.8089, 0.6729, 0.96], ["O", 0.3361, 0.1064, 0.7281], ["N", 0.8501, 0.9081, 0.91], ["O", 0.8189, 0.6357, 0.6212], ["Dy", 0.1341, 0.7485, 0.8792], ["N", 0.144, 0.1509, 0.6773], ["N", 0.8867, 0.1908, 0.6639], ["O", 0.8111, 0.4438, 0.7844], ["O", 0.9627, 0.5747, 0.7266], ["O", 0.7762, 0.3643, 0.8407], ["N", 0.9691, 0.8245, 0.7391], ["Dy", 0.6013, 0.4542, 0.7814], ["O", 0.5704, 0.6387, 0.91], ["Dy", 0.5885, 0.8613, 0.7181], ["O", 0.1466, 0.7832, 0.9624], ["Dy", 0.6536, 0.0434, 0.6489], ["Dy", 0.7633, 0.7169, 0.8823], ["Dy", 0.1312, 0.547, 0.7084], ["Dy", 0.1264, 0.9792, 0.7063], ["O", 0.9296, 0.6716, 0.9015], ["N", 0.8349, 0.3366, 0.6119], ["O", 0.1551, 0.3557, 0.9601], ["O", 0.7795, 0.5561, 0.6721], ["N", 0.2459, 0.944, 0.9115], ["Dy", 0.7744, 0.0376, 0.8813], ["O", 0.3562, 0.6495, 0.6215], ["O", 0.6681, 0.4772, 0.8878], ["O", 0.6269, 0.1536, 0.7327], ["Dy", 0.4423, 0.7011, 0.872], ["N", 0.9759, 0.247, 0.8892], ["Dy", 0.2997, 0.3573, 0.6537], ["Dy", 0.3178, 0.4281, 0.8163], ["O", 0.8037, 0.0142, 0.7223], ["O", 0.491, 0.4689, 0.9603], ["O", 0.3366, 0.1473, 0.9645], ["Ta", 0.6722, 0.1644, 0.9431], ["Dy", 0.6468, 0.8889, 0.814], ["O", 0.5088, 0.9812, 0.7985], ["O", 0.5218, 0.505, 0.6265], ["Dy", 0.3373, 0.4946, 0.9329], ["Dy", 0.0007, 0.8292, 0.9359], ["Dy", 0.831, 0.4067, 0.8818], ["O", 0.5608, 0.9106, 0.9084], ["O", 0.0236, 0.0086, 0.9608], ["Dy", 0.0883, 0.9831, 0.8149], ["Ta", 0.1144, 0.394, 0.8665], ["O", 0.7092, 0.191, 0.9041], ["O", 0.3336, 0.1967, 0.6224], ["Dy", 0.3294, 0.0256, 0.6452], ["O", 0.6417, 0.0587, 0.8492], ["N", 0.1019, 0.3024, 0.6231], ["N", 0.2492, 0.2508, 0.9134], ["N", 0.0606, 0.5349, 0.6606], ["O", 0.8788, 0.9397, 0.8039], ["O", 0.3507, 0.8331, 0.8629], ["O", 0.5577, 0.182, 0.6634], ["O", 0.6203, 0.8113, 0.7685], ["Dy", 0.636, 0.4053, 0.6449], ["O", 0.2818, 0.6407, 0.9097], ["Dy", 0.2783, 0.2104, 0.7644], ["Ta", 0.3174, 0.1353, 0.9264], ["N", 0.8097, 0.1266, 0.9577], ["Dy", 0.4573, 0.3521, 0.8696], ["Dy", 0.9827, 0.4782, 0.8162], ["O", 0.4809, 0.3786, 0.6795], ["Dy", 0.9935, 0.188, 0.7079], ["N", 0.6327, 0.6965, 0.7041], ["Dy", 0.6569, 0.4845, 0.9352], ["Dy", 0.654, 0.8254, 0.9365], ["Dy", 0.3836, 0.6671, 0.7724], ["Dy", 0.8075, 0.6472, 0.7138], ["O", 0.5057, 0.0145, 0.9612], ["N", 0.7396, 0.9118, 0.6256], ["O", 0.5323, 0.8671, 0.6743], ["Dy", 0.4386, 0.0197, 0.758], ["O", 0.2171, 0.2025, 0.8073], ["Ta", 0.9753, 0.3555, 0.6415], ["N", 0.4403, 0.7092, 0.9627], ["O", 0.0801, 0.1174, 0.7418], ["O", 0.5172, 0.4316, 0.8253], ["Dy", 0.4815, 0.0418, 0.8818], ["Dy", 0.6878, 0.7251, 0.6557], ["Dy", 0.024, 0.168, 0.9313], ["O", 0.477, 0.992, 0.6205], ["O", 0.4354, 0.701, 0.8194], ["Dy", 0.5913, 0.1977, 0.8204], ["O", 0.1094, 0.8344, 0.8411], ["N", 0.3185, 0.4612, 0.865], ["Dy", 0.1107, 0.7417, 0.7577], ["N", 0.1682, 0.6408, 0.7929], ["O", 0.1993, 0.8626, 0.6768], ["N", 0.3952, 0.4559, 0.766], ["O", 0.004, 0.3594, 0.73], ["O", 0.4971, 0.2248, 0.9109], ["Dy", 0.9959, 0.7092, 0.6523], ["Dy", 0.4537, 0.4985, 0.7139], ["Dy", 0.3194, 0.6989, 0.6598], ["O", 0.6743, 0.8201, 0.8573], ["O", 0.1523, 0.8551, 0.6208], ["N", 0.3019, 0.5182, 0.6859], ["Dy", 0.3331, 0.812, 0.9384]]}, "definitions": "The barrier for holes is the channel's valence edge less the insulator's, and that for electrons is the insulator's conduction edge less the channel's. By our own rule, the glass's valence edge passes over one filled level for every 20 anions, which in oxides usually puts it 0.2 to 0.7 eV under the highest, and with nitrogen can put it further. Its conduction edge passes over up to as many empty levels that are spread over fewer than ten atoms.", "run_times": ["r²SCAN and HSE06 on the channel's crystal in our DFT code (4 atoms): 11 s on 16 vCPUs (Intel Xeon).", "melt, quench and vibrations of the glass with PET-MAD, 6 runs (98 atoms): 1,580 to 2,292 s each on 4 vCPUs (AMD EPYC).", "r²SCAN relaxation of the glass in our DFT code, 6 runs (98 atoms): 202 to 659 s each on 16 vCPUs (AMD EPYC, Intel Xeon).", "levels of the glass in our DFT code, once with HSE06 and twice with dielectric-dependent PBE0, 6 runs (98 atoms): 335 to 746 s each on 16 vCPUs (AMD EPYC, Intel Xeon).", "melt and quench of the insulator on the channel with PET-MAD, 10 runs (283 atoms): 900 to 1,745 s each on 16 vCPUs (AMD EPYC, Intel Xeon).", "r²SCAN relaxation of the stack in our DFT code, 10 runs (373 atoms): 430 to 2,087 s each on 16 vCPUs (AMD EPYC, Intel Xeon)."]}